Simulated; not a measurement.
{"material": "amorphous SiO₂/largely crystalline HfO₂ with an oxide layer of 50% Be and 50% Y", "family": "dipole layers between amorphous silica and largely crystalline hafnia", "design": {"dopant": "Be", "codopant": "Y", "share": 50}, "added_cations_1e14_per_cm2": {"Be": 3.63, "Y": 3.63}, "method": "Learned potentials made this structure. NEP89 quenched the two films, and PET-MAD relaxed them, and then, with every mass set to 25 u, melted the middle of the stack at 5000 K, held it at 3200 K for 4.5 ps, cooled it to 1400 K in 9 ps and then to 100 K, and relaxed it. r²SCAN at 500 eV (PAW, Γ point, dipole correction) then relaxed it for up to 12 steps, towards 0.12 eV/Å. Atoms tagged 0 stayed where the potentials put them, and those tagged 2 moved as one body. The undoped stacks' and crystalline oxides' values were calculated beforehand in the DFT code, with the same PAW files. A threshold shift is the vacuum step of a blank, which is the same stack with a layer of HfO₂, less this stack's.", "check_against_measurements": "This method missed its check: for six elements, differences between mean shifts were 0.32 V off, where 0.25 was allowed and predicting no change gives 0.44. That supports a large change's direction, and not its size. The other quantities are unchecked. No measured shift was compared for Be. Measured with Y alone, in other stacks: −0.14 V for 0.1 nm of its oxide, and −0.22 V for 0.7 nm (Zheng et al., IEEE Transactions on Electron Devices, 2022).", "limits": "There is no silicon channel, gate metal or fixed charge, and the layer was put at the interface by hand. The potentials have no explicit long-range electrostatics. PET-MAD's energies favour large dipoles more than r²SCAN's do, so it probably exaggerates differences between layers. The slab's free faces can set its gap. The melt's height is fixed by an assumed volume for each oxide, which the added thickness mostly repeats.", "note": "This is one small glass. Its step scatters from glass to glass by 0.6 to 1.2 V, depending on the layer, so only the mean of many is a prediction. A state's shares are as the DFT code divides it among the atoms, and another division would give other shares.", "zero_of_the_shifts": "The blank only adds HfO₂ to HfO₂, which should shift nothing, yet its vacuum step lies 0.26 ± 0.05 V from that of the stack with no layer, for an unknown cause. So the zero of these shifts is unsure by about that much, and those from the blank were mostly more negative than the measured ones. This layer's mean shift is negative from the blank and positive from the stack with no layer, so the calculation doesn't show which way it moves a threshold.", "threshold_shift_of_all_cells_V": {"mean": -0.148, "standard_error": 0.07, "cells": 128, "mean_from_the_stack_with_no_layer": 0.117}, "r2SCAN": {"vacuum_step_hafnia_less_silica_eV": -0.792, "slab_gap_eV": 4.17, "highest_filled_state_shares": {"Si": 0.03, "O": 0.94, "Hf": 0.0, "Be": 0.03, "Y": 0.01}, "lowest_empty_state_shares": {"Si": 0.01, "O": 0.42, "Hf": 0.53, "Be": 0.01, "Y": 0.03}, "threshold_shift_V": -0.169, "largest_force_left_eV_per_angstrom": 0.116, "dopants": {"Be": {"effective_coordination_number": 2.92, "oxygen_bond_angstrom": 1.578, "share_of_its_oxygens_on_Si": 0.33, "share_of_its_oxygens_on_Hf": 0.83}, "Y": {"effective_coordination_number": 4.93, "oxygen_bond_angstrom": 2.237, "share_of_its_oxygens_on_Si": 0.5, "share_of_its_oxygens_on_Hf": 0.56}}, "Si_O_Si_bridges": 42, "oxygens_on_one_Si": 13, "O_O_bonds": 0}, "structure_from_the_learned_potentials": {"cell_angstrom": [10.5, 10.5, 28.0], "elements": "Si O Si O O Si Si O Si O O O O Si O Si O O O O Si O Si O O Si Si Si O O O O Si O O Si O O O Si O O O Si O Si O O O O O O O Si Si O O O O O O O Si Si Si O Si O O Si O O Hf Hf Hf Hf Hf O O O Hf Hf O Hf Hf O O O O O O Hf O O O O O O Hf Hf O Hf O O O O O O Hf O O O Hf O Hf O Hf Hf O O O O O Hf O Hf O O O O O Hf Hf O Hf Hf O O O O O O O O Be Y O Y O O O O Y O O O Y O O Be Be Be", "tags": "111100101001000000000101111000010101001010100010101100110001111111110011222122222111221121121212111112121112121222121121221212121221122121112122111111111111111111", "positions_angstrom": [[7.135, 4.78, 8.947], [4.48, 4.382, 12.102], [1.39, 2.556, 11.412], [0.019, 1.808, 11.194], [0.617, 8.298, 5.549], [5.634, 7.336, 8.229], [5.695, 3.7, 11.348], [6.863, 6.361, 8.679], [10.277, 7.332, 10.909], [8.092, 10.269, 7.625], [0.619, 5.64, 5.684], [4.939, 7.814, 9.614], [3.835, 1.949, 5.058], [0.667, 4.243, 6.514], [4.625, 6.351, 7.403], [8.202, 0.136, 6.03], [4.425, 3.103, 7.3], [7.179, 9.641, 5.219], [0.771, 4.534, 8.113], [8.822, 2.155, 8.259], [4.677, 1.736, 8.138], [5.858, 4.1, 9.736], [8.435, 2.931, 6.892], [2.405, 8.529, 9.553], [9.446, 4.649, 12.478], [4.257, 7.901, 13.215], [4.167, 1.212, 10.998], [1.352, 7.004, 6.145], [7.817, 1.752, 5.908], [5.42, 7.312, 5.057], [9.778, 3.491, 6.192], [10.288, 8.358, 9.615], [3.579, 0.453, 5.701], [8.725, 5.828, 16.16], [2.006, 3.444, 6.082], [3.411, 7.379, 10.169], [9.753, 10.49, 5.55], [1.272, 7.04, 7.778], [3.676, 7.396, 11.771], [5.799, 8.831, 5.623], [4.679, 10.211, 11.1], [2.869, 7.014, 5.596], [2.788, 1.717, 11.813], [7.788, 0.97, 8.673], [6.238, 1.427, 8.462], [0.658, 9.84, 6.046], [8.295, 4.838, 10.074], [2.009, 0.063, 5.492], [0.501, 5.971, 10.399], [0.725, 9.852, 7.655], [7.86, 0.454, 10.184], [9.52, 2.359, 13.871], [3.978, 0.544, 7.279], [3.627, 3.347, 5.904], [8.139, 5.373, 11.731], [1.779, 3.653, 10.299], [5.976, 8.555, 7.216], [4.214, 4.76, 5.305], [7.401, 4.099, 7.415], [0.114, 7.343, 14.982], [0.568, 8.048, 12.13], [3.841, 1.741, 9.506], [10.32, 5.956, 15.748], [1.49, 5.048, 9.526], [10.258, 3.782, 13.549], [4.87, 6.729, 14.227], [1.05, 8.502, 8.623], [8.764, 6.976, 11.303], [4.566, 9.791, 5.14], [4.319, 6.324, 5.8], [1.239, 3.414, 12.87], [7.039, 6.108, 12.696], [6.81, 4.443, 21.411], [9.397, 2.69, 22.51], [4.147, 9.692, 22.502], [2.2, 4.521, 17.471], [9.4, 9.69, 22.507], [8.25, 0.944, 22.935], [5.401, 6.191, 20.927], [2.679, 6.192, 21.122], [1.563, 4.443, 21.414], [5.128, 6.666, 18.884], [1.417, 4.246, 19.3], [0.175, 2.483, 18.812], [9.396, 6.189, 22.509], [5.441, 4.446, 22.886], [6.29, 6.241, 17.171], [0.452, 0.009, 14.113], [0.191, 7.945, 22.876], [4.284, 8.405, 18.632], [5.451, 2.073, 11.537], [1.564, 7.944, 21.406], [9.412, 8.967, 17.404], [8.249, 4.443, 22.938], [3.059, 8.654, 13.958], [0.19, 4.438, 22.884], [6.781, 7.982, 19.133], [9.078, 3.555, 18.633], [1.061, 8.71, 13.914], [5.4, 2.068, 15.81], [1.194, 2.77, 17.089], [6.812, 7.938, 21.408], [6.842, 9.478, 16.921], [2.676, 2.695, 21.126], [3.522, 1.896, 15.215], [1.543, 0.902, 19.257], [6.01, 0.782, 14.561], [0.152, 2.685, 20.928], [5.542, 2.673, 18.803], [7.931, 6.189, 21.116], [0.88, 7.792, 19.305], [5.398, 2.701, 20.926], [6.814, 0.943, 21.408], [2.676, 9.694, 21.114], [0.51, 9.625, 18.575], [5.44, 0.944, 22.875], [7.916, 7.698, 17.104], [5.74, 9.772, 18.592], [8.25, 7.936, 22.935], [6.402, 4.555, 19.277], [7.926, 2.695, 21.121], [3.0, 7.947, 22.933], [7.39, 7.822, 14.992], [4.147, 2.694, 22.512], [3.84, 3.136, 17.918], [1.561, 0.943, 21.408], [9.692, 0.797, 18.137], [3.0, 0.941, 22.933], [3.814, 5.813, 17.663], [0.149, 9.694, 20.922], [5.441, 7.943, 22.879], [7.275, 9.827, 14.6], [4.755, 5.532, 15.795], [3.0, 4.446, 22.943], [4.149, 6.194, 22.512], [7.913, 4.758, 17.814], [5.399, 9.689, 20.919], [5.766, 8.589, 13.089], [4.868, 0.85, 17.499], [5.379, 3.894, 14.919], [0.156, 6.188, 20.929], [1.644, 9.762, 17.039], [0.19, 0.938, 22.882], [7.923, 9.69, 21.126], [9.027, 10.477, 17.018], [3.367, 3.489, 13.71], [8.773, 0.338, 15.521], [6.625, 9.313, 11.199], [0.735, 5.803, 17.052], [6.588, 0.984, 19.35], [2.908, 5.924, 9.624], [2.945, 4.829, 15.434], [8.471, 1.797, 11.878], [0.108, 4.637, 14.837], [8.905, 6.435, 18.591], [6.672, 3.088, 17.167], [2.65, 1.104, 17.083], [7.219, 3.753, 11.957], [7.895, 10.285, 12.755], [9.858, 0.938, 14.549], [10.283, 6.666, 19.374], [6.606, 7.095, 13.762]]}, "structure_after_r2SCAN": {"cell_angstrom": [10.5, 10.5, 28.0], "elements": "Si O Si O O Si Si O Si O O O O Si O Si O O O O Si O Si O O Si Si Si O O O O Si O O Si O O O Si O O O Si O Si O O O O O O O Si Si O O O O O O O Si Si Si O Si O O Si O O Hf Hf Hf Hf Hf O O O Hf Hf O Hf Hf O O O O O O Hf O O O O O O Hf Hf O Hf O O O O O O Hf O O O Hf O Hf O Hf Hf O O O O O Hf O Hf O O O O O Hf Hf O Hf Hf O O O O O O O O Be Y O Y O O O O Y O O O Y O O Be Be Be", "tags": "111100101001000000000101111000010101001010100010101100110001111111110011222122222111221121121212111112121112121222121121221212121221122121112122111111111111111111", "positions_angstrom": [[7.12, 4.773, 8.928], [4.417, 4.402, 11.996], [1.308, 2.492, 11.336], [-0.066, 1.76, 11.095], [0.617, 8.298, 5.549], [5.634, 7.336, 8.229], [5.65, 3.691, 11.304], [6.863, 6.361, 8.679], [10.291, 7.319, 10.934], [8.092, 10.269, 7.625], [0.619, 5.64, 5.684], [4.921, 7.799, 9.606], [3.835, 1.949, 5.058], [0.667, 4.243, 6.514], [4.625, 6.351, 7.403], [8.202, 0.136, 6.03], [4.425, 3.103, 7.3], [7.179, 9.641, 5.219], [0.771, 4.534, 8.113], [8.822, 2.155, 8.259], [4.677, 1.736, 8.138], [5.842, 4.079, 9.694], [8.435, 2.931, 6.892], [2.403, 8.527, 9.527], [9.392, 4.602, 12.443], [4.176, 7.86, 13.18], [4.112, 1.184, 10.967], [1.352, 7.004, 6.145], [7.817, 1.752, 5.908], [5.42, 7.312, 5.057], [9.778, 3.491, 6.192], [10.289, 8.337, 9.63], [3.579, 0.453, 5.701], [8.605, 5.701, 16.014], [2.006, 3.444, 6.082], [3.384, 7.362, 10.135], [9.753, 10.49, 5.55], [1.272, 7.04, 7.778], [3.593, 7.387, 11.736], [5.799, 8.831, 5.623], [4.646, 10.192, 11.039], [2.869, 7.014, 5.596], [2.702, 1.644, 11.744], [7.788, 0.97, 8.673], [6.238, 1.427, 8.462], [0.658, 9.84, 6.046], [8.288, 4.813, 10.04], [2.009, 0.063, 5.492], [0.534, 5.962, 10.43], [0.725, 9.852, 7.655], [7.824, 0.415, 10.166], [9.448, 2.3, 13.822], [3.978, 0.544, 7.279], [3.627, 3.347, 5.904], [8.117, 5.337, 11.672], [1.75, 3.617, 10.274], [5.976, 8.555, 7.216], [4.214, 4.76, 5.305], [7.401, 4.099, 7.415], [0.006, 7.266, 14.907], [0.561, 8.047, 12.16], [3.82, 1.752, 9.486], [10.206, 5.876, 15.66], [1.488, 5.03, 9.527], [10.2, 3.713, 13.495], [4.768, 6.644, 14.134], [1.034, 8.497, 8.622], [8.782, 6.931, 11.303], [4.566, 9.791, 5.14], [4.319, 6.324, 5.8], [1.154, 3.334, 12.793], [6.942, 6.075, 12.54], [6.626, 4.31, 21.223], [9.213, 2.557, 22.322], [3.963, 9.559, 22.314], [2.043, 4.383, 17.276], [9.216, 9.557, 22.319], [8.066, 0.81, 22.747], [5.217, 6.058, 20.739], [2.495, 6.059, 20.934], [1.379, 4.31, 21.226], [4.976, 6.531, 18.706], [1.285, 4.098, 19.112], [0.036, 2.349, 18.628], [9.212, 6.056, 22.321], [5.257, 4.313, 22.698], [6.147, 6.106, 17.003], [0.417, 0.006, 14.103], [0.007, 7.812, 22.688], [4.126, 8.258, 18.419], [5.362, 2.071, 11.545], [1.38, 7.81, 21.218], [9.256, 8.85, 17.258], [8.065, 4.31, 22.75], [3.009, 8.629, 13.954], [0.006, 4.305, 22.696], [6.615, 7.862, 18.954], [8.947, 3.44, 18.465], [1.006, 8.694, 13.968], [5.262, 1.933, 15.644], [1.031, 2.634, 16.887], [6.628, 7.805, 21.22], [6.704, 9.363, 16.753], [2.492, 2.562, 20.938], [3.405, 1.774, 15.005], [1.412, 0.761, 19.052], [5.915, 0.665, 14.408], [-0.032, 2.552, 20.74], [5.371, 2.548, 18.623], [7.747, 6.056, 20.928], [0.722, 7.663, 19.123], [5.214, 2.568, 20.738], [6.63, 0.81, 21.22], [2.492, 9.561, 20.926], [0.383, 9.489, 18.374], [5.256, 0.811, 22.687], [7.778, 7.562, 16.99], [5.56, 9.644, 18.399], [8.066, 7.803, 22.747], [6.242, 4.417, 19.092], [7.742, 2.562, 20.933], [2.816, 7.814, 22.745], [7.318, 7.704, 14.866], [3.963, 2.561, 22.324], [3.69, 2.977, 17.686], [1.377, 0.81, 21.22], [9.542, 0.672, 18.0], [2.816, 0.808, 22.746], [3.676, 5.634, 17.525], [-0.035, 9.561, 20.734], [5.257, 7.81, 22.691], [7.185, 9.713, 14.52], [4.625, 5.4, 15.656], [2.816, 4.313, 22.755], [3.965, 6.06, 22.324], [7.759, 4.598, 17.629], [5.215, 9.556, 20.731], [5.685, 8.529, 13.032], [4.694, 0.7, 17.289], [5.26, 3.776, 14.772], [-0.028, 6.055, 20.741], [1.458, 9.609, 16.78], [0.006, 0.805, 22.694], [7.739, 9.557, 20.938], [8.877, 10.356, 16.895], [3.298, 3.4, 13.539], [8.658, 0.268, 15.417], [6.575, 9.268, 11.151], [0.607, 5.733, 16.977], [6.39, 0.854, 19.165], [2.909, 5.899, 9.587], [2.819, 4.719, 15.263], [8.407, 1.731, 11.86], [0.062, 4.553, 14.783], [8.743, 6.307, 18.434], [6.537, 2.946, 17.001], [2.477, 0.963, 16.829], [7.176, 3.703, 11.904], [7.845, 10.2, 12.69], [9.772, 0.889, 14.511], [10.135, 6.52, 19.181], [6.539, 7.02, 13.65]]}, "run_times": ["melt and quench of 2 cells with the learned potential PET-MAD, 64 runs (162 atoms): 2,547 to 5,842 s each on 4 vCPUs (AMD EPYC, Intel Xeon).", "r²SCAN relaxation, 128 runs (162 atoms): 96 to 943 s each on 16 vCPUs (AMD EPYC, Intel Xeon).", "HSE06 single point, 4 runs (162 atoms): 410 to 901 s each on 16 vCPUs (AMD EPYC, Intel Xeon)."]}